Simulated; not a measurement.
{"formula": "RbPd2F5", "space_group": "Imma", "property": "relaxed structure and formation energy", "method": {"name": "r²SCAN", "program": "dft", "known_error": "On oxides and halides in our tests, it missed measured formation enthalpies by 0.07 eV per atom and volumes by 1% on average. Its competing phases and elements may have used any of our builds. Put on one zero, their energies agreed within 0.13 meV per atom in nine of ten, but about one magnetic run in fifty ended in another state."}, "notes": ["The hull is built from a list of measured and predicted phases of these elements, in the same method. Most of those were relaxed by a learned potential and then loosely by DFT, which in a few left the potential's cell as it was.", "In our tests the cohesive energies of 22 transition metals missed by 0.4 eV per atom on average, and a compound carries its elements' errors in proportion.", "A label such as Pd1 counts that element's sites, in the structure's order.", "The formation energy is relative to bcc Rb, fcc Pd (ferromagnetic in r²SCAN, unlike the real metal; the moments lower that metal by about 10 meV per Pd atom) and F₂ molecules.", "Our list of phases has no other structure of this formula, so none was compared.", "r²SCAN can choose the wrong magnetic order, or give one to a crystal that really has none."], "caution": "Some of these results are doubtful; see the notes after them.", "values": {"formation_energy_eV_per_atom": -1.865, "energy_above_hull_meV_per_atom": 4, "cohesive_energy_eV_per_atom": 3.53, "band_gap_eV": 0.88, "gap_is_direct": false, "least_direct_gap_eV": 0.9, "density_g_per_cm3": 5.03, "volume_Å3_per_atom": 16.24, "magnetic_order": "antiferromagnetic", "kind_of_order_is_decided_in_this_method": true, "net_moment_μB_per_formula_unit": 0.0, "dimensions_of_bonding": 3, "is_polar": false, "nearest_neighbours_Å": {"Pd–F": 1.97, "Rb–F": 2.9}, "neighbours": {"Rb": "11 F at 2.90 to 3.29 Å", "Pd1": "6 F (2 at 2.16 and 4 at 2.17 Å) [PdF₆ octahedron, angles 79 to 101°]", "Pd2": "4 F at 1.97 Å [PdF₄ square]", "F1": "2 Pd at 2.16 Å (127° apart) and 3 Rb (2 at 3.16 and 1 at 3.29 Å)", "F2": "2 Pd at 1.97 and 2.17 Å (123° apart) and 2 Rb at 2.90 and 3.09 Å"}, "shortest_distances_of_other_pairs_Å": {"Pd–Pd": 3.15, "Rb–Pd": 3.85}, "lowest_mixture_of_other_formulas": [{"formula": "RbPdF3", "space_group": "Pm-3m", "share_of_atoms": 0.625, "formation_energy_eV_per_atom": -2.143, "structure_is_from": "the Materials Project"}, {"formula": "PdF2", "space_group": "Pa-3", "share_of_atoms": 0.375, "formation_energy_eV_per_atom": -1.412, "structure_is_from": "the Materials Project"}], "energy_above_that_mixture_meV_per_atom": 4}, "structure": {"cell": {"a": 6.306, "b": 7.747, "c": 10.636}, "sites": [["Rb", "4e", 0, 0.25, 0.6007], ["Pd", "4a", 0, 0, 0], ["Pd", "4c", 0.25, 0.25, 0.25], ["F", "4e", 0, 0.25, 0.9098], ["F", "16j", 0.2341, 0.0705, 0.381]], "relaxed_in": "r²SCAN", "before_relaxation": {"source": "a calculated one from the Materials Project", "space_group": "Imma", "cell": {"a": 6.295, "b": 7.696, "c": 10.639}, "sites": [["Rb", "4e", 0, 0.25, 0.6033], ["Pd", "4a", 0, 0, 0], ["Pd", "4c", 0.25, 0.25, 0.25], ["F", "4e", 0, 0.25, 0.9049], ["F", "16j", 0.2334, 0.0694, 0.3811]]}}, "notes_on_the_results": {"notes": ["DFT reaches this structure both by itself and after a learned potential has taken the relaxation's first steps. No distortion of lower symmetry was looked for, except any that an order of spins or orbitals brings, so the crystal may be unstable against one.", "Through its 6 F, Pd1 shares corners with 6 Pd (Pd–F–Pd 123 to 127°). Through its 4 F, Pd2 shares corners with 4 Pd (Pd–F–Pd 123°). That count leaves out Rb.", "The PdF₂ in the mixture lies 2 meV per atom below its usual form, which is in space group P4_2/mnm (COD 2310524).", "The band gap is indirect, from Γ to the zone-boundary point k = (0.5, 0.5, 0). The least direct gap lies at Γ. Here k is in the reciprocal axes of the conventional cell.", "Without a U, the gap in r²SCAN of a compound with moments on an open d shell can be several times too narrow."]}, "run_times": {"relaxation_and_ground_state": ["r²SCAN single point, 5 runs (16 atoms): from 10 s (72 k-points, light settings) to 30 s (108 k-points, spin-polarised, light settings) on 4 vCPUs, summing to 92 s.", "r²SCAN single point, 11 runs (spin-polarised): from 8 s (16 atoms, 128 k-points, light settings) to 37 s (32 atoms, 54 k-points, light settings) on 16 vCPUs (AMD EPYC), summing to 3.0 min.", "r²SCAN relaxation, 4 runs (16 atoms, spin-polarised): from 8 s (45 k-points, 2 steps) to 19 s (72 k-points, 6 steps) on 16 vCPUs (AMD EPYC), summing to 53 s.", "r²SCAN single point with band energies, 2 runs (16 atoms, 144 k-points, spin-polarised): 18 s (bands at 12 k-points) and 32 s (bands at 166 k-points) on 16 vCPUs (AMD EPYC).", "Together these used 81 vCPU-minutes."]}}